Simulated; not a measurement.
{"series": "ZrO2 with 4 X on cation sites and 2 anion vacancies, in a cell of 32 formula units, as a (001) film at 0% strain", "what_changes": "the element X", "about": "These values are gathered from the members' own records, and the series may have further members that aren't given here. A pair of members is compared in the methods that have both. The methods disagree on it if two put it in opposite orders, each by more than any stated margin, and it's otherwise too close to tell if one is within that margin. Signs are counted likewise. A percentage is null where the mean size is within the margin. Agreement between methods doesn't show that they're right.", "quantities": [{"quantity": "the monoclinic (P2₁/c) phase's energy over that of the polar phase in the film's named orientation, in meV per formula unit"}, {"quantity": "the tetragonal (P4₂/nmc) phase's energy over that of the polar phase in the film's named orientation, in meV per formula unit"}, {"quantity": "the best-oriented polar phase's energy over that of the polar phase in the film's named orientation, in meV per formula unit"}, {"quantity": "the polar phase's gap, in eV", "methods_and_checks": ["DFT, from structures that the learned potential PET-MAD proposed. Each semilocal functional has its own relaxations, and any other method is a single point on those of r²SCAN+rVV10. A film is a bulk cell, strained from its own composition's stress-free polar phase. The gap counts a defect's level. The nearest checks against measurements follow. The HSE06 gap, against a film of Hf0.5Zr0.5O2: 6% too high on 1 value (mark 10%). This met our marks."], "agreement": {"margin": 0.03, "all methods": {"on_each_pair's_order": {"agree": 9, "disagree": 0, "too_close_to_tell": 1}}, "r²SCAN against r²SCAN+rVV10": {"on_each_pair's_order": {"agree": 9, "disagree": 0, "too_close_to_tell": 1}, "mean_difference": 0.044, "mean_absolute_difference_as_percent_of_the_mean_size": 1.1}, "PBEsol against r²SCAN+rVV10": {"on_each_pair's_order": {"agree": 9, "disagree": 0, "too_close_to_tell": 1}, "mean_difference": -0.452, "mean_absolute_difference_as_percent_of_the_mean_size": 11.2}, "HSE06 against r²SCAN+rVV10": {"on_each_pair's_order": {"agree": 9, "disagree": 0, "too_close_to_tell": 1}, "mean_difference": 1.11}, "LDA against r²SCAN+rVV10": {"on_each_pair's_order": {"agree": 3, "disagree": 0}, "mean_difference": -0.41, "mean_absolute_difference_as_percent_of_the_mean_size": 10.4}}}]}